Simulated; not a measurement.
{"formula": "C3H4N2O2", "space_group": "C2/c", "property": "band gap", "method": {"name": "HSE06, without phonons or spin–orbit coupling, but for the values that name the coupling", "program": "dft", "known_error": "In our tests on crystals of molecules or rare-gas atoms, HSE06's gap was 2 to 4.6 eV narrower than our G₀W₀'s and 3.8 narrower than one measured band gap, though 0.3 above one edge of absorption."}, "notes": ["Coordinates of k are in the reciprocal axes of the conventional cell."], "structure": {"cell": {"a": 8.901, "b": 12.03, "c": 7.079, "beta": 101.85}, "sites": [["C", "8f", 0.1345, 0.1218, 0.1356], ["C", "8f", 0.2003, 0.4976, 0.675], ["C", "8f", 0.238, 0.3106, 0.7435], ["H", "8f", 0.0414, 0.3841, 0.5393], ["H", "8f", 0.0989, 0.0527, 0.6237], ["H", "8f", 0.1741, 0.2658, 0.836], ["H", "8f", 0.2133, 0.2507, 0.3407], ["O", "8f", 0.025, 0.1562, 0.0151], ["O", "8f", 0.1467, 0.4126, 0.1124], ["N", "8f", 0.1468, 0.3949, 0.6274], ["N", "8f", 0.1627, 0.0138, 0.1875]], "relaxed_in": "r²SCAN+rVV10", "starting_structure": "a measured one from the Crystallography Open Database"}, "values": {"band_gap_eV": 5.56, "gap_type": "direct", "valence_top_at": "zone-boundary point k = (0, 1, 0)", "conduction_bottom_at": "zone-boundary point k = (0, 1, 0)", "least_direct_gap_eV": 5.56, "band_gap_with_spin_orbit_eV": 5.56}, "ground_state": {"method": "r²SCAN+rVV10", "program": "dft", "energy_above_hull_meV_per_atom": 94, "band_gap_eV": 4.44, "magnetic_order": "none"}, "notes_on_the_results": {"notes": ["Spin–orbit coupling doesn't change the gap in r²SCAN on this structure, and so is taken not to change HSE06's.", "The remaining notes are on the crystal's structure and ground state.", "Its volume ends 7% smaller than in the measured structure from which it began. The calculation leaves out thermal and zero-point expansion."]}, "run_times": {"this_property": ["HSE06 single point with band energies (44 atoms, 18 k-points, bands at 4 k-points): 19 s on 16 vCPUs (Intel Xeon 6975P-C).", "r²SCAN single point, 2 runs (44 atoms): 25 s (30 k-points) and 28 s (120 k-points) on 4 vCPUs (Intel Xeon).", "r²SCAN single point with band energies (44 atoms, 30 k-points, bands at 67 k-points): 8 s on 16 vCPUs (AMD EPYC).", "r²SCAN single point with band energies (44 atoms, 30 k-points, bands at 5 k-points): 9 s on 4 vCPUs (Intel Xeon 6975P-C).", "r²SCAN+SOC single point with band energies (44 atoms, 30 k-points, with a search for the band edges over many further k-points): 26 s on 16 vCPUs (AMD EPYC).", "Together these used 18 vCPU-minutes.", "Of these, the runs added for a study of the band edges with spin–orbit coupling (methods run: r²SCAN, r²SCAN+SOC) used 13 vCPU-minutes.", "A calculation may also rest on runs that weren't added for it."]}}